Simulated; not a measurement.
{"formula": "Na2CaUS4", "space_group": "I-4m2", "property": "effective masses", "method": {"name": "r²SCAN without spin–orbit coupling or phonons, as the bare bands' conductivity masses, averaged over each edge's carriers at 300 K", "program": "The DFT code and BoltzTraP2 26.3.1"}, "notes": ["A carrier's mass is the harmonic mean over directions.", "The distance to the next band is the least at one k-point, among the states within 0.1 eV of the edge.", "The masses are averaged over magnetic domains.", "The moments are held in their order, which a real crystal may have lost at 300 K. Another order, even of nearly the same energy, can halve or double a heavy mass.", "Values are capped at 50 mₑ. A heavier mass is only rough, and the interpolation's noise can make it far too light.", "The magnetic cell is 4 times as large as the crystal's primitive cell. That folds the bands, so the next band can be the same one, brought from another wavevector.", "In reality an actinide's 5f bands are much changed by spin–orbit coupling and by correlation, which are left out, so the figures for any edge that is made of them are only a rough guide.", "The remaining notes are on the crystal's structure and ground state.", "A partly filled 5f shell has several states in r²SCAN, and a calculation can end in one that is up to 0.1 eV per atom above the lowest, with another gap and another ranking of the magnetic orders.", "The ground state's moments on uranium are the spins alone, without the orbital moments that spin–orbit coupling brings. The real moments on uranium, and their order, may be quite different, or they may vanish.", "r²SCAN puts the filled 5f levels of uranium too high and the empty ones too low, so the real gap may be much wider than r²SCAN's.", "With spin–orbit coupling a gap in r²SCAN is usually too narrow, so it needn't be nearer the real one than the gap without.", "r²SCAN can choose the wrong magnetic order, or give one to a crystal that really has none."], "caution": "Some of these results are doubtful; see the notes after them.", "structure": {"cell": {"a": 5.624, "c": 11.626}, "sites": [["Na", "2a", 0, 0, 0], ["Na", "2c", 0, 0.5, 0.25], ["Ca", "2b", 0, 0, 0.5], ["U", "2d", 0, 0.5, 0.75], ["S", "4e", 0, 0, 0.257], ["S", "4f", 0, 0.5, 0.5233]], "relaxed_in": "r²SCAN", "starting_structure": "a calculated one from the Alexandria database"}, "values": {"electron_mass_mₑ": 5.6, "electron_masses_by_direction_mₑ": {"in the ab plane": 4.6, "along c": 10}, "electron_density_of_states_mass_mₑ": 5.3, "effective_density_of_conduction_states_at_300_K_per_cm3": 3.1e+20, "distance_to_the_next_conduction_band_of_its_spin_eV": 0.06, "hole_mass_mₑ": 4.8, "hole_masses_by_direction_mₑ": {"in the ab plane": 3.2, "along c": "over 50"}, "hole_density_of_states_mass_mₑ": 5.8, "effective_density_of_valence_states_at_300_K_per_cm3": 3.5e+20, "distance_to_the_next_valence_band_of_its_spin_eV": 0.07}, "ground_state": {"method": "r²SCAN", "program": "dft", "energy_above_hull_meV_per_atom": 29, "magnetic_order": "antiferromagnetic", "kind_of_order_is_decided_in_this_method": false}, "notes_on_the_results": {"notes": ["Holes: 3.24 mₑ in the ab plane and 290 along c, with a harmonic mean of 4.83. Their density-of-states mass, with all bands and valleys, is 5.83 mₑ. At the edge's own wavevector, the next band of its spin lies 0.09 eV lower. Among the states within 0.1 eV of the edge, that vertical distance falls to about 0.07 eV.", "The gap of these bands, 0.63 eV, is well under HSE06's, 2.46, so their edges may be other states than the real ones, or have other shapes.", "The remaining notes are on the crystal's structure and ground state.", "The ground state's band edges weren't searched for again with spin–orbit coupling, so its gap with that may be too wide.", "Its orders lie further apart than couplings of spins could put them, mostly by their fillings of the 5f orbitals, so the order is in doubt."], "on_the_method": {"known_error": "We have no test on magnets or on bands as narrow as its electrons' and holes', whose masses depend strongly on the functional, and whose real carriers often hop as small polarons."}}, "run_times": {"this_property": ["r²SCAN single point with band energies, 6 runs (32 atoms, 128 k-points, spin-polarised): from 4.2 min (bands at 2 k-points) to 15 min (bands at 179 k-points) on 16 vCPUs, summing to 59 min.", "BoltzTraP2, band interpolation and Boltzmann transport (32 atoms, 20 bands, 247 irreducible k-points): 7 s on 4 vCPUs (AMD EPYC).", "Together these used 16 vCPU-hours."]}}